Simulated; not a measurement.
{"formula": "Sr2TiO4", "space_group": "I4/mmm", "property": "the cohesive energy", "method": {"name": "diffusion Monte Carlo on cohesion, starting from the crystal as relaxed in r²SCAN", "program": "QMCPACK 4.4.0; Quantum ESPRESSO 7.5", "as_run": ["QMCPACK calculated the energy by diffusion Monte Carlo, with the nodes of LDA's orbitals, for the structure that r²SCAN relaxed, and moved no atom."], "by_quantity": ["cohesive energy: diffusion Monte Carlo"], "in_general": "Fixed-node diffusion Monte Carlo on LDA's orbitals with ccECP pseudopotentials, extrapolated from two supercells and two time steps, without vibrations or spin–orbit coupling. In our tests this set-up missed twelve simple crystals' measurements without zero-point energy (Goldzak et al., 2022) by 0.05 eV per atom on average and 0.12 at most. r²SCAN's average was 0.06. This set-up missed some compounds of Ti or later groups' metals by up to 0.8. Quantum ESPRESSO gives the crystal's orbitals and size corrections, and QMCPACK its energy. The free atoms are QMCPACK's on PySCF's orbitals, or PySCF's alone for H, Li, Be, Na and Mg. Our own scripts extrapolate the energies.", "caveats": ["In our tests, compounds of Ti were bound too weakly, by up to 0.8 eV for each such atom, so the cohesive energy of Sr₂TiO₄ may be up to 0.11 eV per atom too low, beyond its error.", "The error is that of the walks' statistics and of the extrapolation from two supercells to an endless crystal, with an allowance for the fixed nodes and the pseudopotentials. That allowance, 0.06 eV per atom, mostly cancels between two forms of one formula. But a run scatters by about 0.02, or about its statistical error where that is larger, and such scatter doesn't cancel."]}, "notes": ["QMCPACK calculated the energy by diffusion Monte Carlo, with the nodes of LDA's orbitals, for the structure that r²SCAN relaxed, and moved no atom.", "The error is that of the walks' statistics and of the extrapolation from two supercells to an endless crystal, with an allowance for the fixed nodes and the pseudopotentials. That allowance, 0.06 eV per atom, mostly cancels between two forms of one formula. But a run scatters by about 0.02, or about its statistical error where that is larger, and such scatter doesn't cancel. The statistical error is a chosen aim, which longer walks would lower."], "caution": "Some of these results are doubtful; see the notes after them.", "structure": {"cell": {"a": 3.889, "c": 12.586}, "sites": [["Sr", "4e", 0, 0, 0.3547], ["Ti", "2a", 0, 0, 0], ["O", "4c", 0, 0.5, 0], ["O", "4e", 0, 0, 0.1578]], "relaxed_in": "r²SCAN", "starting_structure": "a measured one from the Crystallography Open Database"}, "values": {"cohesive_energy_by_diffusion_Monte_Carlo_in_eV_per_atom": 5.92, "correction_by_diffusion_Monte_Carlo_to_the_cohesive_energy_in_eV_per_atom": null}, "notes_on_the_results": {"notes": ["Cohesive energy by diffusion Monte Carlo: 5.92 ± 0.08 eV per atom, from free atoms with the same pseudopotentials, without zero-point motion.", "r²SCAN itself gives 6.15 eV per atom. The difference, −0.23, doesn't count as a correction, since this set-up may have a larger error for such a compound.", "The walks were in supercells of 14 and 42 atoms at a time step of 0.025 Ha⁻¹, and in the smaller at 0.05 too. Their cohesive energies were first corrected in LDA, by +0.000 and −0.007 eV per atom for their k-points, and by −0.567 and −0.189 for their size, after Kwee, Zhang and Krakauer (2008). The extrapolation to an endless crystal then changes the larger's by +0.016, and that to no time step by −0.077. The walks' statistics alone give an error of 0.037. In our tests, compounds of Ti were bound too weakly, by up to 0.8 eV for each such atom, so the cohesive energy of Sr₂TiO₄ may be up to 0.11 eV per atom too low, beyond its error."], "on_the_method": {"uncertainty_of_the_calculation": {"cohesive energy": "0.08 eV per atom"}}}, "run_times": {"this_calculation": ["Quantum ESPRESSO, LDA ground states without and with the KZK finite-size correction (7 atoms, 144 k-points, 500 Ry cutoff): 7.7 min on 16 vCPUs (AMD EPYC)."]}}